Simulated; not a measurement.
{"formula": "C15H14O4S", "space_group": "P-1", "property": "spin–orbit splittings at the band edges", "method": {"name": "r²SCAN with spin–orbit coupling", "program": "dft", "known_error": "In our tests on 11 semiconductors with no atom heavier than tellurium, r²SCAN's split-off energies were typically 5% under the measured ones (in Carrier and Wei, arXiv:cond-mat/0403409), while its gaps are usually too narrow, and its spin splittings have had only one test against measurement (Sakano et al., arXiv:1205.3005)."}, "notes": ["The bands, and so the gap, were made self-consistent with spin–orbit coupling, with no atom moved.", "The crystal has an inversion, which with time reversal keeps every level twofold, so no band's spins are split.", "Coordinates of k are in the reciprocal axes of the conventional cell.", "The remaining notes are on the crystal's structure and ground state.", "In a crystal of molecules, the gap in r²SCAN+rVV10 was typically 35 to 45% narrower than by G₀W₀ in our tests."], "values": {"r²SCAN_gap_without_the_coupling_eV": 2.29, "r²SCAN_gap_with_the_coupling_eV": 2.3, "valence_top_at": "near k = (0, 0.42, 0.38)", "conduction_bottom_at": "near k = (0.5, 0.08, −0.46)", "valence_spin_splitting_meV": 0, "valence_spin_splitting_coefficient_α_eV_Å": 0, "conduction_spin_splitting_meV": 0, "conduction_spin_splitting_coefficient_α_eV_Å": 0}, "structure": {"cell": {"a": 6.921, "b": 9.268, "c": 10.651, "alpha": 101.25, "beta": 105.91, "gamma": 93.4}, "sites": [["C", "2i", 0.0466, 0.1767, 0.3966], ["C", "2i", 0.0478, 0.0827, 0.6952], ["C", "2i", 0.1026, 0.0367, 0.3593], ["C", "2i", 0.1552, 0.8001, 0.6201], ["C", "2i", 0.2223, 0.442, 0.3533], ["C", "2i", 0.2501, 0.0615, 0.7128], ["C", "2i", 0.2393, 0.9205, -0.0094], ["C", "2i", 0.2554, 0.4632, 0.8989], ["C", "2i", 0.2548, 0.6164, 0.9271], ["C", "2i", 0.2597, 0.3834, 0.9961], ["C", "2i", 0.2586, 0.6904, 0.0554], ["C", "2i", 0.2648, 0.4576, 0.125], ["C", "2i", 0.2639, 0.3678, 0.2251], ["C", "2i", 0.2658, 0.6108, 0.1547], ["C", "2i", 0.3041, 0.9206, 0.676], ["H", "2i", 0.0066, 0.1927, 0.7239], ["H", "2i", 0.0729, 0.4811, 0.3341], ["H", "2i", 0.0971, 0.8841, 0.9105], ["H", "2i", 0.1951, 0.6899, 0.5897], ["H", "2i", 0.2605, 0.0222, 0.3737], ["H", "2i", 0.2533, 0.4082, 0.7989], ["H", "2i", 0.2434, 0.0353, 0.0399], ["H", "2i", 0.2532, 0.6766, 0.8494], ["H", "2i", 0.258, 0.2642, 0.9747], ["H", "2i", 0.273, 0.6716, 0.2541], ["H", "2i", 0.3335, 0.539, 0.4073], ["H", "2i", 0.3672, 0.1552, 0.7548], ["H", "2i", 0.366, 0.9079, 0.9483], ["H", "2i", 0.4612, 0.9032, 0.6903], ["O", "2i", 0.1814, 0.4194, 0.5819], ["O", "2i", 0.2552, 0.8382, 0.0925], ["O", "2i", 0.2898, 0.2372, 0.2048], ["O", "2i", 0.4324, 0.2753, 0.502], ["S", "2i", 0.2362, 0.3287, 0.4725]], "relaxed_in": "r²SCAN+rVV10", "starting_structure": "a measured one from the Crystallography Open Database"}, "ground_state": {"method": "r²SCAN+rVV10", "program": "dft", "energy_above_hull_meV_per_atom": 228, "magnetic_order": "none"}, "notes_on_the_results": {"notes": ["Without the coupling, neither edge is a threefold level that lies clear of the other bands, so no split-off energy is given.", "The remaining notes are on the crystal's structure and ground state.", "Its volume ends 8% smaller than in the measured structure from which it began. The calculation leaves out thermal and zero-point expansion."]}, "run_times": {"this_property": ["r²SCAN single point, 2 runs (68 atoms): 13 s (16 k-points) and 38 s (60 k-points) on 16 vCPUs (Intel Xeon).", "r²SCAN single point with band energies, 2 runs (68 atoms, 16 k-points): 12 s (bands at 29 k-points) and 44 s (bands at 77 k-points) on 16 vCPUs.", "r²SCAN+SOC single point with band energies (68 atoms, 16 k-points, with a search for the band edges over many further k-points): 27 s on 16 vCPUs (AMD EPYC).", "Together these used 36 vCPU-minutes."]}}